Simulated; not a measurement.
{"formula": "ZrSiO4", "space_group": "I4_1/amd", "property": "the gap in a hybrid made for molecules, with unscreened exchange at long range", "method": {"name": "a long-range corrected hybrid, starting from the crystal as relaxed in r²SCAN", "program": "dft", "settings": {"hybrid": "LC-wPBE"}, "run_in": "LC-ωPBE", "as_run": ["The DFT code calculated the crystal as relaxed in r²SCAN, with no atom moved, in LC-ωPBE, which has no exact exchange at short range and 100% at long range, on PBE."], "in_general": "CAM-B3LYP (Yanai et al., 2004) and LC-ωPBE (Vydrov and Scuseria, 2006) lack a crystal's screening. Spin–orbit coupling and zero-point motion are left out. Allowing for those, in our tests CAM-B3LYP's gaps were 1 to 3 eV too wide in semiconductors and main-group oxides, and LC-ωPBE's 4 to 5, reaching 5 and 7 with partly filled d shells. CAM-B3LYP was within about 1 eV in alkali halides and alkaline-earth fluorides. The DFT code gives the levels and the moments. Our own scripts find the band edges, taking levels between the k-mesh's points from a like hybrid of shorter range."}, "notes": ["The DFT code calculated the crystal as relaxed in r²SCAN, with no atom moved, in LC-ωPBE, which has no exact exchange at short range and 100% at long range, on PBE."], "values": {"band_gap_by_LC-ωPBE_in_eV": 12.27}, "structure": {"origin_choice": 2, "cell": {"a": 6.624, "c": 5.988}, "sites": [["Zr", "4a", 0, 0.75, 0.125], ["Si", "4b", 0, 0.25, 0.375], ["O", "16h", 0, 0.066, 0.1959]], "relaxed_in": "r²SCAN", "starting_structure": "a measured one from the Crystallography Open Database"}, "notes_on_the_results": {"notes": ["Band gap (LC-ωPBE): 12.27 eV, indirect, from Γ to a point near k = (0.42, 0.39, 0.45). The least direct gap is 12.65 eV, at Γ. r²SCAN's own gap is 5.24 eV, and its least direct gap is 5.46 eV. Here k is in the reciprocal axes of the conventional cell."]}, "run_times": {"this_calculation": ["LC-ωPBE single point (12 atoms, 45 k-points): 19 s on 16 vCPUs (Intel Xeon).", "The DFT code, double-range-separated hybrid single point with band energies (12 atoms, 45 k-points, bands at 5 k-points): 29 s on 16 vCPUs (Intel Xeon).", "Together these used 13 vCPU-minutes."]}}